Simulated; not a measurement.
{"guest": "Ir", "face": "γ-TiAl(110)", "about": "Ir in place of Al, from the face inwards. That bears on whether it gathers at the face of a growing film of TiAl, or is buried in it. The face was cut from the crystal with a = 2.81, c = 4.06 Å, with Al outermost. Its indices are those of the usual four-atom cell, whose a is √2 times that one. In r²SCAN+rVV10 a thinner clean slab has a lower magnetic state, which isn't used.", "method": "Plane-wave PAW DFT in VASP 6.6.1, with its usual datasets at 450 eV. rev-vdW-DF2 made the structures, from the proposals of the learned potential PET-MAD. RPBE, BEEF-vdW and r²SCAN+rVV10 are single points on those, with all lengths scaled to each one's own lattice. The face is an ideal one, in a small cell with no other defect, and energies are electronic unless they say otherwise. The slab is Al30Ti24, 11.2 Å thick with its lowest 18 atoms held, in a cell of 0.68 nm² by 24.7 Å. Its k-mesh is 3×3 for structures and 4×4 shifted for energies, which are extrapolated from a Gaussian smearing of 0.2 eV, and have a dipole correction. The slab's runs have no spin, and each state was tested for a magnet from one start in rev-vdW-DF2. Against rev-vdW-DF2's, lengths are +1.2% in RPBE, +0.4% in BEEF-vdW, +0.0% in r²SCAN+rVV10. The guest is counted from solid Ir, and the atom that it replaces from solid Al, which needn't be in equilibrium with this compound.", "search": "One Al atom was replaced in each of 3 of its planes. At each site, PET-MAD relaxed 32 starts up to 1.5 Å off the site, and DFT the lowest one or two that stayed within 2.4 Å of it and left the other atoms on theirs. Any structure in which whole planes of the film had slid was set aside, even if lower, since these values are for the unfaulted film. The guest may be lower between the atoms, on top of the face, or where a neighbour has filled the site, none of which is sought here, and nor is any barrier.", "known_errors": ["Our check against measurements, mostly quoted ones, had only lone atoms in pure metals, with no halogen and only two on a lattice site. It added the interstitials' zero-point energies. For the deepest H's energy against the enthalpy of solution in the bulk, in 14 cases (H), rev-vdW-DF2 was off by a mean 0.11 eV (24% of their mean size), and by 21% in the changes between them, which met our mark. The first figure is 42% in RPBE, 52% in BEEF-vdW and 23% in r²SCAN+rVV10. For the face's state against the deepest, beside the enthalpy of segregation, in 15 cases (C, S, Si and H), rev-vdW-DF2 was off by a mean 0.29 eV (23% of their mean size), and by 56% in the changes between them, which missed our mark. The first figure is 25% in RPBE, 25% in BEEF-vdW and 30% in r²SCAN+rVV10. Those on a lattice site were off by 0.70 eV (50%) and 0.75 eV (79%), against measurements that we had marked beforehand as weak.", "In random samples, the differences between a case's states and tops moved by a mean 0.01 eV (1% of their mean size) and at most 0.10 eV, in 174 cases, with two more k-points each way in rev-vdW-DF2. Lone atoms' formation energies then moved by a mean 0.01 eV (1% of their mean size) and at most 0.14 eV, in 171 cases. The Bader charges' grid wasn't tested.", "Our DFT code, a second code with its own datasets, differed on the energies between states and tops by a mean 0.02 eV (1% of their mean size) and at most 0.14 eV, in 122 cases, and in r²SCAN+rVV10 by a mean 0.02 eV (1% of their mean size) and at most 0.15 eV, in 122 cases. It didn't repeat the formation energies.", "On lattice sites, a larger slab moved those differences in rev-vdW-DF2 by a mean 0.11 eV (13% of their mean size) and at most 0.53 eV, in 18 cases, and the formation energies by a mean 0.09 eV (5% of their mean size) and at most 0.59 eV, in 20 cases.", "Between the atoms, a larger slab moved those differences in rev-vdW-DF2 by a mean 0.08 eV (4% of their mean size) and at most 0.37 eV, in 9 cases, and the formation energies by a mean 0.05 eV (4% of their mean size) and at most 0.20 eV, in 9 cases.", "With three times the starts, on the same potential, 1 of 119 states and 1 of 15 tops were new or over 0.05 eV lower."], "sites": [{"site_under_the_outermost_atoms_Å": 0.0, "the_guest_lies": "in the site", "formation_energy_eV": {"rev-vdW-DF2": -0.49, "RPBE": -0.66, "BEEF-vdW": -0.63, "r²SCAN+rVV10": -0.55, "range": "0.17 eV, 29% of their mean size", "signs": "agree"}, "energy_over_that_at_5.5_Å_eV": {"rev-vdW-DF2": 0.5, "RPBE": 0.32, "BEEF-vdW": 0.29, "r²SCAN+rVV10": 0.47, "range": "0.21 eV, 53% of their mean size", "signs": "agree"}, "in_rev-vdW-DF2": {"move_off_the_site_Å": 0.28, "height_over_the_clean_face's_outermost_atoms_Å": -0.28, "nearest_neighbours_Å": {"Al": [2.49, 2.73, 2.73], "Ti": [2.63, 2.63, 2.64, 2.64]}, "bader_charge_e": -2.15, "largest_move_of_a_film_atom_Å": 0.1, "it_and_its_neighbours_Å": "Ir 0.00 0.00 -0.28; Al 0.00 0.00 -2.78; Ti 2.34 -0.64 -1.29; Ti -2.34 0.64 -1.29; Ti -1.45 -1.96 -1.29; Ti 1.45 1.96 -1.29; Al 0.88 -2.57 0.02; Al -0.88 2.57 0.02"}}, {"site_under_the_outermost_atoms_Å": 2.7, "the_guest_lies": "in the site", "formation_energy_eV": {"rev-vdW-DF2": -1.03, "RPBE": -1.02, "BEEF-vdW": -0.97, "r²SCAN+rVV10": -1.07, "range": "0.10 eV, 10% of their mean size", "signs": "agree"}, "energy_over_that_at_5.5_Å_eV": {"rev-vdW-DF2": -0.03, "RPBE": -0.04, "BEEF-vdW": -0.04, "r²SCAN+rVV10": -0.05, "range": "0.02 eV, of values near zero", "signs": "too near zero to tell"}, "in_rev-vdW-DF2": {"move_off_the_site_Å": 0.05, "height_over_the_clean_face's_outermost_atoms_Å": -2.79, "nearest_neighbours_Å": {"Al": [2.71, 2.73, 2.73, 2.75], "Ti": [2.79, 2.8, 2.81, 2.81, 2.83, 2.84, 2.84, 2.85]}, "bader_charge_e": -2.85, "largest_move_of_a_film_atom_Å": 0.08, "it_and_its_neighbours_Å": "Ir 0.00 0.00 -2.79; Al 0.00 0.00 -5.50; Al -0.89 2.58 -2.75; Al 0.90 -2.58 -2.75; Al 0.00 0.00 -0.04; Ti -1.45 -1.97 -4.15; Ti 1.45 1.97 -4.15; Ti -2.36 0.66 -4.15; Ti 2.36 -0.66 -4.15; Ti -2.35 0.65 -1.34; Ti 2.35 -0.65 -1.34; Ti -1.45 -1.97 -1.34; Ti 1.46 1.97 -1.34"}}, {"site_under_the_outermost_atoms_Å": 5.5, "the_guest_lies": "in the site", "formation_energy_eV": {"rev-vdW-DF2": -1.0, "RPBE": -0.98, "BEEF-vdW": -0.92, "r²SCAN+rVV10": -1.02, "range": "0.10 eV, 10% of their mean size", "signs": "agree"}, "in_rev-vdW-DF2": {"move_off_the_site_Å": 0.02, "height_over_the_clean_face's_outermost_atoms_Å": -5.57, "nearest_neighbours_Å": {"Al": [2.74, 2.74, 2.74, 2.79], "Ti": [2.8, 2.8, 2.8, 2.8, 2.8, 2.81, 2.81, 2.81]}, "bader_charge_e": -2.85, "largest_move_of_a_film_atom_Å": 0.09, "it_and_its_neighbours_Å": "Ir 0.00 0.00 -5.57; Al 0.00 0.00 -2.83; Al 0.90 -2.59 -5.55; Al -0.90 2.59 -5.55; Al 0.00 0.00 -8.35; Ti 1.45 1.97 -6.93; Ti -1.45 -1.97 -6.93; Ti -2.36 0.66 -6.93; Ti 2.36 -0.66 -6.93; Ti -1.45 -1.97 -4.20; Ti 2.36 -0.65 -4.19; Ti 1.45 1.98 -4.20; Ti -2.36 0.66 -4.19"}}], "run_times": ["rev-vdW-DF2 single points on a crystal at several volumes in VASP, 3 runs (1 to 2 atoms): 267 to 364 s each on 16 vCPUs (AMD EPYC, Intel Xeon).", "RPBE single points on a crystal at several volumes in VASP, 3 runs (1 to 2 atoms): 19 to 44 s each on 16 vCPUs (AMD EPYC).", "BEEF-vdW single points on a crystal at several volumes in VASP, 3 runs (1 to 2 atoms): 226 to 347 s each on 16 vCPUs (AMD EPYC, Intel Xeon).", "r²SCAN+rVV10 single points on a crystal at several volumes in VASP, 3 runs (1 to 2 atoms): 80 to 143 s each on 16 vCPUs (AMD EPYC).", "a search with the learned potential PET-MAD, 4 runs (54 atoms): 29 to 58 s each on 16 vCPUs (AMD EPYC, Intel Xeon).", "rev-vdW-DF2 relaxation of a slab in VASP, with the learned potential PET-MAD choosing the steps, 5 runs (54 atoms): 562 to 1,005 s each on 16 vCPUs (AMD EPYC, Intel Xeon).", "rev-vdW-DF2 single point on a slab in VASP, with Bader's charges by critic2, 4 runs (54 atoms): 542 to 679 s each on 16 vCPUs (AMD EPYC, Intel Xeon).", "RPBE, BEEF-vdW and r²SCAN+rVV10 single points on a slab in VASP, 4 runs (54 atoms): 2,115 to 2,978 s each on 16 vCPUs (AMD EPYC).", "rev-vdW-DF2 test for spin in VASP, 4 runs (54 atoms): 1,092 to 1,467 s each on 16 vCPUs (AMD EPYC, Intel Xeon)."]}